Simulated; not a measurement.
{"formula": "Ba2Mg2As3", "space_group": "C2/m", "property": "Bader charges", "method": {"name": "r²SCAN+rVV10, with Bader's analysis of the density", "program": "our DFT code", "known_error": "In our tests on over 100 crystals, our DFT code's and VASP's mean charges of an element differed by 0.01 e in the median, and by about 0.3 e at most, in perchlorates, where our DFT code's match a calculation with all the electrons."}, "notes": ["Sites are numbered by element in the order of the structure's list, and are given only where an element's atoms differ by 0.05 e or more.", "A Bader charge is not an oxidation state: in a salt it's usually smaller, and in an alloy it also counts how the atoms share the space.", "Our own script averages the atoms' charges, and gives any maximum of the density on a bond between two like atoms of a non-metal or metalloid to those atoms."], "caution": "The crystal's structure or ground state is in some doubt; see the notes after the results.", "values": {"mean_charges_e": {"Ba": 1.32, "Mg": 1.57, "As": -1.92}, "charges_of_unlike_sites_e": {"As1": -2.24, "As2": -2.17, "As3": -1.36}, "mean_basin_volumes_Å3": {"Ba": 28.1, "Mg": 7.3, "As": 42.6}}, "structure": {"cell": {"a": 17.202, "b": 4.517, "c": 12.689, "beta": 126.27}, "sites": [["Ba", "4i", 0.113, 0, 0.4607], ["Ba", "4i", 0.2294, 0, 0.8311], ["Mg", "4i", 0.0856, 0, 0.1509], ["Mg", "4i", 0.4642, 0, 0.1825], ["As", "4i", 0.109, 0, 0.9583], ["As", "4i", 0.3507, 0, 0.7058], ["As", "4i", 0.4325, 0, 0.3802]], "relaxed_in": "r²SCAN+rVV10", "starting_structure": "a calculated one, made by putting other elements into a structure from the Materials Project or the Crystallography Open Database and relaxing it with the learned potential PET-OMat"}, "ground_state": {"method": "r²SCAN+rVV10", "program": "our DFT code", "energy_above_hull_meV_per_atom": 8, "magnetic_order": "none"}, "notes_on_the_results": {"notes": ["The remaining notes are on the crystal's structure and ground state.", "At its size, the gap in r²SCAN+rVV10 is typically 20 to 40% too narrow, by our tests, and can be under half the real one."]}, "run_times": {"this_property": ["Our DFT code, r²SCAN+rVV10 single point with Bader charges (14 atoms, 108 k-points): 14 s on 16 vCPUs (AMD EPYC)."]}}